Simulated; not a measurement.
{"formula": "InHCl4", "space_group": "C2/c", "property": "effective masses", "method": {"name": "r²SCAN+rVV10 without spin–orbit coupling or phonons, as the bare bands' conductivity masses, averaged over each edge's carriers at 300 K", "program": "The DFT code and BoltzTraP2 26.3.1", "known_error": "We have no test on bands as narrow as its holes', whose masses depend strongly on the functional, and whose real carriers often hop as small polarons, while in our tests the electrons' masses of 12 semiconductors were 8% off HSE06's."}, "notes": ["A carrier's mass is the harmonic mean over directions.", "The distance to the next band is the least at one k-point, among the states within 0.1 eV of the edge.", "Coordinates of k are in the reciprocal axes of the conventional cell.", "The remaining notes are on the crystal's structure and ground state.", "The gap of a halide in r²SCAN+rVV10 is typically 25 to 35% too narrow, by our tests."], "values": {"electron_mass_mₑ": 0.84, "electron_masses_by_direction_mₑ": {"at 5° from [101]": 0.61, "at 2° from [10−1]": 0.95, "along b": 1.1}, "electron_mass_within_layers_mₑ": 0.74, "electron_density_of_states_mass_mₑ": 0.81, "effective_density_of_conduction_states_at_300_K_per_cm3": 1.8e+19, "conduction_bottom_at": "Γ", "distance_to_the_next_conduction_band_eV": 0.29, "hole_mass_mₑ": 7.3, "hole_masses_by_direction_mₑ": {"at 5° from the normal to the bc plane": 3.4, "at 5° from c": 11, "along b": 33}, "hole_mass_within_layers_mₑ": 5.2, "hole_density_of_states_mass_mₑ": 10, "effective_density_of_valence_states_at_300_K_per_cm3": 8.1e+20, "valence_top_at": "zone-boundary point k = (0, 1, 0)", "distance_to_the_next_valence_band_eV": 0.0}, "structure": {"cell": {"a": 5.736, "b": 17.387, "c": 6.443, "beta": 94.11}, "sites": [["In", "4e", 0, 0.054, 0.25], ["H", "4e", 0, 0.6505, 0.25], ["Cl", "8f", 0.2414, 0.0516, 0.591], ["Cl", "8f", 0.2357, 0.3442, 0.8855]], "relaxed_in": "r²SCAN+rVV10", "starting_structure": "a calculated one from the Alexandria database"}, "ground_state": {"method": "r²SCAN+rVV10", "program": "dft", "energy_above_hull_meV_per_atom": 55, "magnetic_order": "none"}, "notes_on_the_results": {"notes": ["The valence band comes within 0.02 eV of its top at Γ too."]}, "run_times": {"this_property": ["r²SCAN+rVV10 single point with band energies, 5 runs (12 atoms, 36 k-points): from 6 s (bands at 263 k-points) to 20 s (bands at 320 k-points) on 16 vCPUs, summing to 68 s.", "r²SCAN+rVV10 single point with band energies (12 atoms, 36 k-points, bands at 1 k-point): 13 s on 4 vCPUs (Intel Xeon).", "BoltzTraP2, band interpolation and Boltzmann transport (12 atoms, 11 bands, 580 irreducible k-points): 9 s on 4 vCPUs (AMD EPYC).", "Together these used 20 vCPU-minutes."]}}